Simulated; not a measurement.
{"formula": "Ti2CoIrAs2", "space_group": "Pm", "property": "spin–orbit splittings at the band edges", "method": {"name": "r²SCAN with spin–orbit coupling", "program": "dft", "known_error": "In our tests on 11 semiconductors with no atom heavier than tellurium, r²SCAN's split-off energies were typically 5% under the measured ones (in Carrier and Wei, arXiv:cond-mat/0403409), while its gaps are usually too narrow, and its spin splittings have had only one test against measurement (Sakano et al., arXiv:1205.3005)."}, "notes": ["The bands, and so the gap, were made self-consistent with spin–orbit coupling, with no atom moved.", "Coordinates of k are in the reciprocal axes of the conventional cell.", "The remaining notes are on the crystal's structure and ground state.", "r²SCAN puts the magnetic metals Cr, Fe and Co too low in energy beside many of their compounds, so one that has been made can seem unstable, most of all where that element is among its competing phases."], "structure": {"cell": {"a": 7.049, "b": 4.049, "c": 13.471, "beta": 99.66}, "sites": [["Ti", "1a", 0, 0, 0], ["Ti", "1a", 0.239, 0, 0.7489], ["Ti", "1a", 0.4857, 0, 0.4844], ["Ti", "1a", 0.7521, 0, 0.2481], ["Ti", "1b", 0.2323, 0.5, 0.246], ["Ti", "1b", 0.4768, 0.5, 0.9924], ["Ti", "1b", 0.7375, 0.5, 0.7439], ["Ti", "1b", 0.9874, 0.5, 0.4849], ["Co", "1a", 0.055, 0, 0.1846], ["Co", "1a", 0.2987, 0, 0.933], ["Co", "1a", 0.8031, 0, 0.4278], ["Co", "1b", 0.2996, 0.5, 0.4262], ["Ir", "1a", 0.5478, 0, 0.6773], ["Ir", "1b", 0.0504, 0.5, 0.6788], ["Ir", "1b", 0.5524, 0.5, 0.1828], ["Ir", "1b", 0.8018, 0.5, 0.9345], ["As", "1a", 0.1161, 0, 0.3677], ["As", "1a", 0.3539, 0, 0.1174], ["As", "1a", 0.6017, 0, 0.8708], ["As", "1a", 0.8599, 0, 0.6076], ["As", "1b", 0.1223, 0.5, 0.8724], ["As", "1b", 0.3583, 0.5, 0.6068], ["As", "1b", 0.6168, 0.5, 0.373], ["As", "1b", 0.8775, 0.5, 0.1253]], "relaxed_in": "r²SCAN", "starting_structure": "a calculated one from the Open Quantum Materials Database"}, "values": {"r²SCAN_gap_without_the_coupling_eV": 1.06, "r²SCAN_gap_with_the_coupling_eV": 0.96, "valence_top_at": "Γ", "conduction_bottom_at": "near k = (0.5, 0.46, 0)", "valence_spin_splitting_meV": 0, "valence_spin_splitting_coefficient_α_eV_Å": "under 0.05", "conduction_spin_splitting_meV": 15, "conduction_spin_splitting_coefficient_α_eV_Å": 0.12}, "ground_state": {"method": "r²SCAN", "program": "dft", "energy_above_hull_meV_per_atom": 27, "magnetic_order": "none"}, "notes_on_the_results": {"notes": ["Without the coupling, neither edge is a threefold level that lies clear of the other bands, so no split-off energy is given.", "Spins at the valence edge: the band's two branches lie within 1 meV of each other. Near Γ they have no splitting that is linear in k, or one with a coefficient under 0.05 eV Å. The fit gives about 0.018, which is too small to be resolved here.", "Spins at the conduction edge: the band's two branches lie 15 meV apart. The edge lies 0.065 Å⁻¹ from the zone-boundary point k = (0.5, 0.5, 0), where time reversal makes them meet, and 2.4 meV lower than the band there. Near that point they part by 2αk, with a linear coefficient α of 0.12 eV Å along [0 1 0], under 0.05 roughly along [3 0 −1], and next to nothing at right angles to both. The spins mix Rashba's pattern with Dresselhaus's. Their component along any one axis makes up at most 85% of their squared length, with each direction of k weighted by its splitting squared. Rashba's pattern makes up 15% of the spins' squared length, with the same weights.", "The remaining notes are on the crystal's structure and ground state.", "At its size, the gap in r²SCAN is typically 20 to 40% too narrow, by our tests, and can be under half the real one."]}, "run_times": {"this_property": ["r²SCAN+SOC single point with band energies (24 atoms, 30 k-points, with a search for the band edges over many further k-points): 4.3 min on 16 vCPUs (AMD EPYC)."]}}